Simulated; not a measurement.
{"formula": "C8H6Br2CuN2", "space_group": "C2/m", "property": "electric field gradients and quadrupole couplings", "method": {"name": "r²SCAN+rVV10", "program": "dft", "known_error": "In our tests on 74 crystals, none a known magnet or with a U, 83 quadrupole couplings lay typically 10% from the measured ones, but small ones can be far off, and in four salts with nearly degenerate d orbitals Fe's Mössbauer splittings were mostly 1.6 to 3 times too large."}, "notes": ["The gradients are for atoms at rest. Vzz is the tensor's principal value of largest size. A coupling is the size of eQVzz/h, for the isotope's tabulated quadrupole moment Q (Stone, IAEA, INDC(NDS)-0833, 2021). A site's number counts its element's sites in the structure's order.", "The gradients are those of the magnetic state, whose order, uneven filling of the orbitals or slight distortion can give a site a gradient or an asymmetry that the structure's symmetry forbids. Where it makes a site's atoms differ, the largest is given. An NQR line leaves out the hyperfine field of that order, which would split it.", "Our tests had no ²H, and no ¹⁴N in a molecule. Where water or a CH₃, NH₃ or NH₄ group turns, a measured coupling is an average, and can be far smaller.", "The remaining notes are on the crystal's structure and ground state.", "r²SCAN binds monovalent Cu in halides too weakly against divalent Cu and the metal, by 0.3 to 0.5 eV for each Cu atom in our tests against measurement. So it makes the real CuCl, CuBr and CuI unstable, and halides with less Cu too stable.", "Without a U, the gap in r²SCAN+rVV10 of a compound with moments on an open d shell can be several times too narrow.", "r²SCAN+rVV10 can choose the wrong magnetic order, or give one to a crystal that really has none."], "caution": "Some of these results are doubtful; see the notes after them.", "values": {"sites": {"Cu": {"Vzz_1e21_V_per_m2": -8.44, "asymmetry": 0.27, "Vzz_axis": "at 87° to its shortest bond (to N)", "isotope": "63Cu", "quadrupole_coupling_size_MHz": 44.9, "highest_NQR_line_MHz": 22.7}, "C1": {"Vzz_1e21_V_per_m2": -2.44, "asymmetry": 0.58}, "C2": {"Vzz_1e21_V_per_m2": 2.63, "asymmetry": 0.46}, "C3": {"Vzz_1e21_V_per_m2": 3.34, "asymmetry": 0.84}, "C4": {"Vzz_1e21_V_per_m2": 3.78, "asymmetry": 0.14}, "N": {"Vzz_1e21_V_per_m2": -5.86, "asymmetry": 0.38, "isotope": "14N", "quadrupole_coupling_size_MHz": 2.9, "highest_NQR_line_MHz": 2.45}, "H1": {"Vzz_1e21_V_per_m2": 2.97, "asymmetry": 0.08, "isotope": "2H", "quadrupole_coupling_size_MHz": 0.205, "highest_NQR_line_MHz": 0.158}, "H2": {"Vzz_1e21_V_per_m2": 2.67, "asymmetry": 0.06, "isotope": "2H", "quadrupole_coupling_size_MHz": 0.185, "highest_NQR_line_MHz": 0.141}, "H3": {"Vzz_1e21_V_per_m2": 2.75, "asymmetry": 0.04, "isotope": "2H", "quadrupole_coupling_size_MHz": 0.19, "highest_NQR_line_MHz": 0.145}, "Br1": {"Vzz_1e21_V_per_m2": 25.2, "asymmetry": 0.68, "isotope": "79Br", "quadrupole_coupling_size_MHz": 188, "highest_NQR_line_MHz": 101}, "Br2": {"Vzz_1e21_V_per_m2": 32.4, "asymmetry": 0.28, "isotope": "79Br", "quadrupole_coupling_size_MHz": 242, "highest_NQR_line_MHz": 122}}}, "structure": {"cell": {"a": 12.794, "b": 6.91, "c": 10.337, "beta": 107.45}, "sites": [["Cu", "4i", 0.0418, 0, 0.3399], ["C", "8j", 0.023, 0.3962, 0.7797], ["C", "8j", 0.0862, 0.2977, 0.8954], ["C", "8j", 0.1044, 0.3982, 0.4304], ["C", "8j", 0.1461, 0.3984, 0.0074], ["N", "8j", 0.0402, 0.2966, 0.3301], ["H", "8j", 0.0846, 0.1412, 0.8956], ["H", "8j", 0.1568, 0.3217, 0.5171], ["H", "8j", 0.1923, 0.3206, 0.0974], ["Br", "4i", 0.1412, 0, 0.6323], ["Br", "4i", 0.1923, 0, 0.2482]], "relaxed_in": "r²SCAN+rVV10", "starting_structure": "a measured one from the Crystallography Open Database"}, "ground_state": {"method": "r²SCAN+rVV10", "program": "dft", "energy_above_hull_meV_per_atom": 248, "magnetic_order": "antiferromagnetic"}, "notes_on_the_results": {"notes": ["By Löwdin's projections, Cu's d orbitals hold 9.44 electrons, and dxy + dx²−y² − (dxz + dyz)/2 − dz² is −0.48, with z along the axis of Vzz. These counts move charge from anions to cations, so they compare only between sites with like neighbours, and to about 0.03 electron. A positive imbalance makes Vzz more positive, but uneven p orbitals, which aren't counted, often outweigh it.", "Where the asymmetry is near 1, Vzz's sign and axis say little."]}, "run_times": {"this_property": ["r²SCAN+rVV10 single point with electric field gradients (76 atoms, 60 k-points, spin-polarised): 1.9 min on 16 vCPUs (AMD EPYC).", "r²SCAN+rVV10 single point (76 atoms, 60 k-points, spin-polarised): 3.2 min on 16 vCPUs (AMD EPYC).", "Together these used 82 vCPU-minutes."]}}